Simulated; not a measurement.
{"formula": "Ag2PbSnCl6", "space_group": "R3", "property": "effective masses", "method": {"name": "r²SCAN+rVV10 without spin–orbit coupling or phonons, as the bare bands' conductivity masses, averaged over each edge's carriers at 300 K", "program": "The DFT code and BoltzTraP2 26.3.1", "known_error": "Without spin–orbit coupling, masses in compounds of Tl, Pb, Bi, Po or At can be far off, and in our tests on two lead chalcogenides were about four times the measured ones or more."}, "notes": ["A carrier's mass is the harmonic mean over directions.", "The distance to the next band is the least at one k-point, among the states within 0.1 eV of the edge.", "Spin–orbit coupling on its heavy atoms can change the masses markedly.", "Spin–orbit coupling splits a degenerate valence top, and can make the holes' density-of-states mass lighter.", "Coordinates of k are in the reciprocal axes of the conventional cell.", "The remaining notes are on the crystal's structure and ground state.", "r²SCAN+rVV10 puts Cu's and Ag's filled d levels too high, so such a compound's gap is typically 1 to 2 eV too narrow, and can close.", "With spin–orbit coupling a gap in r²SCAN+rVV10 is usually too narrow, so it needn't be nearer the real one than the gap without."], "caution": "Some of these results are doubtful; see the notes after them.", "values": {"electron_mass_mₑ": 1.6, "electron_masses_by_direction_mₑ": {"in the ab plane": 1.4, "along c": 2.1}, "electron_density_of_states_mass_mₑ": 8.1, "effective_density_of_conduction_states_at_300_K_per_cm3": 5.8e+20, "conduction_bottom_at": "near k = (0.37, −0.26, 0.36)", "distance_to_the_next_conduction_band_eV": 0.08, "hole_mass_mₑ": 2.5, "hole_masses_by_direction_mₑ": {"in the ab plane": 2.7, "along c": 2.2}, "hole_density_of_states_mass_mₑ": 8.6, "effective_density_of_valence_states_at_300_K_per_cm3": 6.3e+20, "valence_top_at": "Γ", "distance_to_the_next_valence_band_eV": 0.0}, "structure": {"cell": {"a": 7.276, "c": 17.503}, "sites": [["Ag", "3a", 0, 0, 0], ["Ag", "3a", 0, 0, 0.4956], ["Pb", "3a", 0, 0, 0.2176], ["Sn", "3a", 0, 0, 0.7142], ["Cl", "9b", 0.0288, 0.3943, 0.7775], ["Cl", "9b", 0.031, 0.7322, 0.6133]], "relaxed_in": "r²SCAN+rVV10", "starting_structure": "a calculated one from the Alexandria database"}, "ground_state": {"method": "r²SCAN+rVV10", "program": "dft", "energy_above_hull_meV_per_atom": 47, "magnetic_order": "none"}, "notes_on_the_results": {"notes": ["Two bands meet at the valence top, to within 5 meV.", "HSE06 puts the valence top near k = (0, 0.33, 0.67), so the holes' masses may differ from these."]}, "run_times": {"this_property": ["r²SCAN+rVV10 single point with band energies, 2 runs (10 atoms, 50 k-points): 11 s (bands at 2 k-points) and 24 s (bands at 40 k-points) on 4 vCPUs (Intel Xeon).", "r²SCAN+rVV10 single point with band energies, 5 runs (10 atoms, 50 k-points): from 8 s (bands at 52 k-points) to 63 s (bands at 320 k-points) on 16 vCPUs, summing to 3.1 min.", "BoltzTraP2, band interpolation and Boltzmann transport (10 atoms, 7 bands, 599 irreducible k-points): 20 s on 4 vCPUs (AMD EPYC).", "Together these used 53 vCPU-minutes."]}}